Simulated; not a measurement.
{"formula": "Cs2K2B10O17", "space_group": "C2/c", "property": "band gap", "method": {"name": "HSE06, without phonons or spin–orbit coupling, but for the values that name the coupling", "program": "dft"}, "notes": ["Coordinates of k are in the reciprocal axes of the conventional cell."], "structure": {"cell": {"a": 22.741, "b": 6.627, "c": 11.321, "beta": 103}, "sites": [["Cs", "8f", 0.058, 0.1916, 0.0954], ["K", "8f", 0.2292, 0.0801, 0.1728], ["B", "8f", 0.0519, 0.3189, 0.7342], ["B", "8f", 0.1362, 0.3171, 0.6294], ["B", "8f", 0.1458, 0.1513, 0.8377], ["B", "8f", 0.1525, 0.2084, 0.4262], ["B", "8f", 0.1681, 0.4422, 0.9855], ["O", "4e", 0, 0.5853, 0.25], ["O", "8f", 0.0731, 0.366, 0.6347], ["O", "8f", 0.0794, 0.1837, 0.8193], ["O", "8f", 0.1343, 0.168, 0.5297], ["O", "8f", 0.1584, 0.0677, 0.343], ["O", "8f", 0.1643, 0.491, 0.1006], ["O", "8f", 0.1666, 0.4066, 0.3997], ["O", "8f", 0.1694, 0.2337, 0.7406], ["O", "8f", 0.1743, 0.2454, 0.9563]], "relaxed_in": "r²SCAN", "starting_structure": "a measured one from the Crystallography Open Database"}, "values": {"band_gap_eV": 6.35, "gap_type": "indirect", "valence_top_at": "zone-boundary point k = (1, 0, 0)", "conduction_bottom_at": "Γ", "least_direct_gap_eV": 6.38, "least_direct_gap_at": "Γ", "band_gap_with_spin_orbit_eV": 6.35}, "ground_state": {"method": "r²SCAN", "program": "dft", "energy_above_hull_meV_per_atom": 1, "band_gap_eV": 5.26, "magnetic_order": "none"}, "notes_on_the_results": {"notes": ["At their nearest, the two edges' k-points lie 0.28 Å⁻¹ apart.", "Spin–orbit coupling doesn't change the gap in r²SCAN on this structure, and so is taken not to change HSE06's."], "on_the_method": {"known_error": "In our tests on 19 crystals other than halides to which it gave over 6 eV, HSE06 missed the measured gap, mostly an edge of absorption, by 0.65 eV on average, and was usually too narrow."}}, "run_times": {"this_property": ["HSE06 single point with band energies (62 atoms, 9 k-points, bands at 5 k-points): 38 s on 32 vCPUs (AMD EPYC).", "r²SCAN+SOC single point with band energies (62 atoms, 12 k-points, with a search for the band edges over many further k-points): 66 s on 16 vCPUs (AMD EPYC).", "Together these used 38 vCPU-minutes.", "Of these, the runs added for a study of the band edges with spin–orbit coupling (methods run: r²SCAN+SOC) used 18 vCPU-minutes.", "A calculation may also rest on runs that weren't added for it."]}}